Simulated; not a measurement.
{"series": "Core levels after adsorption of the hydrides of group 16 on hydroxylated monoclinic HfO₂(-111), with 2.3 terminal OH and 2.3 bridging OH per nm²", "what_changes": "the element", "about": "These values are gathered from the members' own records, and the series may have further members that aren't given here. A pair of members is compared in the methods that have both. The methods disagree on it if two put it in opposite orders, each by more than any stated margin, and it's otherwise too close to tell if one is within that margin. Signs are counted likewise. A percentage is null where the mean size is within the margin. Agreement between methods doesn't show that they're right.", "quantities": [{"quantity": "shift of the named atom's line from the free molecule's, in eV", "methods_and_checks": ["Plane-wave PAW DFT in VASP 6.6.1, as the difference of total energies with and without a core hole, corrected on a surface for the hole's periodic images. Each functional takes the same structure, which r²SCAN+rVV10 in our DFT code relaxed, mostly from a learned potential's proposal. Each element's binding energies are tied to one measured line, so the functionals' agreement on their size shows little, and it's their changes between members that test them. The runs have a frozen core, and on our test molecules r²SCAN's 2p shifts of Al, Si, P and S were on average 6 to 7% larger than all-electron PySCF's, by up to 0.6 eV, and some metals' were off by as large a share or more. A small shift whose initial- and final-state parts nearly cancel can be off by a larger one. A member with unlike atoms of an element gives the sort that its note names. Unless the quantity names an element, that atom can be of another element from one member to the next, as the one that binds comes first. Outside metals each face has its own zero, its vacuum level, so a change of binding energy between faces includes that of their potentials, and spectra wouldn't show it as it stands. Members can differ in their site and coverage, and their own records have the known errors."], "members": [{"member": "H2O", "note": "1s of O in H2O, bonded to 2 H, and to Hf of the surface; counted from free H2O's O bonded to 2 H; its sort is unchecked against measurements", "r²SCAN": -1.45, "HSE06": -1.43, "PBEsol": -1.55}, {"member": "H2S", "note": "2p3/2 of S in H2S, bonded to 2 H, and to Hf of the surface; counted from free H2S's S bonded to 2 H; its sort is unchecked against measurements", "r²SCAN": -1.8, "HSE06": -1.74, "PBEsol": -1.86}, {"member": "H2Se", "note": "3d5/2 of Se in H2Se, bonded to 2 H, and to Hf of the surface; counted from free H2Se's Se bonded to 2 H; its sort is unchecked against measurements", "r²SCAN": -0.9, "HSE06": -0.85, "PBEsol": -0.99}], "agreement": {"margin": 0.1, "all methods": {"on_each_member's_sign": {"agree": 3, "disagree": 0}, "on_each_pair's_order": {"agree": 3, "disagree": 0}}, "HSE06 against r²SCAN": {"on_each_member's_sign": {"agree": 3, "disagree": 0}, "on_each_pair's_order": {"agree": 3, "disagree": 0}, "mean_difference": 0.0433, "mean_absolute_difference_as_percent_of_the_mean_size": 3.1, "mean_absolute_difference_in_changes_between_members_as_percent_of_their_mean_size": 4.4}, "PBEsol against r²SCAN": {"on_each_member's_sign": {"agree": 3, "disagree": 0}, "on_each_pair's_order": {"agree": 3, "disagree": 0}, "mean_difference": -0.0833, "mean_absolute_difference_as_percent_of_the_mean_size": 6.0, "mean_absolute_difference_in_changes_between_members_as_percent_of_their_mean_size": 4.4}}}, {"quantity": "shift from the substrate's own line, of a surface atom that the species has changed, in eV", "methods_and_checks": ["Plane-wave PAW DFT in VASP 6.6.1, as the difference of total energies with and without a core hole, corrected on a surface for the hole's periodic images. Each functional takes the same structure, which r²SCAN+rVV10 in our DFT code relaxed, mostly from a learned potential's proposal. Each element's binding energies are tied to one measured line, so the functionals' agreement on their size shows little, and it's their changes between members that test them. The runs have a frozen core, and on our test molecules r²SCAN's 2p shifts of Al, Si, P and S were on average 6 to 7% larger than all-electron PySCF's, by up to 0.6 eV, and some metals' were off by as large a share or more. A small shift whose initial- and final-state parts nearly cancel can be off by a larger one. A member with unlike atoms of an element gives the sort that its note names. Unless the quantity names an element, that atom can be of another element from one member to the next, as the one that binds comes first. Outside metals each face has its own zero, its vacuum level, so a change of binding energy between faces includes that of their potentials, and spectra wouldn't show it as it stands. Members can differ in their site and coverage, and their own records have the known errors."], "members": [{"member": "H2O", "note": "4f7/2 of surface Hf bonded to 6 O, and to O of the species; its sort is unchecked against measurements", "r²SCAN": 0.15, "HSE06": 0.17, "PBEsol": 0.15}, {"member": "H2S", "note": "4f7/2 of surface Hf bonded to 6 O, and to S of the species; its sort is unchecked against measurements", "r²SCAN": 0.11, "HSE06": 0.12, "PBEsol": 0.1}, {"member": "H2Se", "note": "4f7/2 of surface Hf bonded to 6 O, and to Se of the species; its sort is unchecked against measurements", "r²SCAN": 0.13, "HSE06": 0.14, "PBEsol": 0.12}], "agreement": {"margin": 0.1, "all methods": {"on_each_member's_sign": {"agree": 2, "disagree": 0, "too_close_to_tell": 1}, "on_each_pair's_order": {"agree": 0, "disagree": 0, "too_close_to_tell": 3}}, "HSE06 against r²SCAN": {"on_each_member's_sign": {"agree": 3, "disagree": 0}, "on_each_pair's_order": {"agree": 0, "disagree": 0, "too_close_to_tell": 3}, "mean_difference": 0.0133, "mean_absolute_difference_as_percent_of_the_mean_size": 10.3, "mean_absolute_difference_in_changes_between_members_as_percent_of_their_mean_size": null}, "PBEsol against r²SCAN": {"on_each_member's_sign": {"agree": 2, "disagree": 0, "too_close_to_tell": 1}, "on_each_pair's_order": {"agree": 0, "disagree": 0, "too_close_to_tell": 3}, "mean_difference": -0.00667, "mean_absolute_difference_as_percent_of_the_mean_size": 5.1, "mean_absolute_difference_in_changes_between_members_as_percent_of_their_mean_size": null}}}]}